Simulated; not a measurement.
{"formula": "CaO", "space_group": "Fm-3m", "property": "Bader charges", "method": {"name": "r²SCAN, with Bader's analysis of the density", "program": "our DFT code", "known_error": "In our tests on over 100 crystals, our DFT code's and VASP's mean charges of an element differed by 0.01 e in the median, and by about 0.3 e at most, in perchlorates, where our DFT code's match a calculation with all the electrons."}, "notes": ["A Bader charge is not an oxidation state: in a salt it's usually smaller, and in an alloy it also counts how the atoms share the space.", "Our own script averages the atoms' charges, and gives any maximum of the density on a bond between two like atoms of a non-metal or metalloid to those atoms.", "The remaining notes are on the crystal's structure and ground state.", "The gap in r²SCAN is typically 20 to 30% too narrow, by our tests."], "structure": {"cell": {"a": 4.795}, "sites": [["Ca", "4a", 0, 0, 0], ["O", "4b", 0.5, 0.5, 0.5]], "relaxed_in": "r²SCAN", "starting_structure": "a measured one from the Crystallography Open Database"}, "values": {"mean_charges_e": {"Ca": 1.52, "O": -1.52}, "mean_basin_volumes_Å3": {"Ca": 11.6, "O": 15.9}}, "ground_state": {"method": "r²SCAN", "program": "our DFT code", "energy_above_hull_meV_per_atom": 0, "magnetic_order": "none"}, "run_times": {"this_property": ["Our DFT code, r²SCAN single point with Bader charges (2 atoms, 11×11×11 k-mesh): 1 s on 4 vCPUs (Intel Xeon)."]}}